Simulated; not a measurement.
{"formula": "CuRuF5", "space_group": "Imm2", "property": "lattice thermal conductivity", "of": {"temperature_K": 300}, "method": {"name": "harmonic phonons by finite displacements in r²SCAN", "program": "Our DFT code for the forces and phonopy 4.13 for the interpolation, with our own scripts for the force constants and sums", "known_error": "In our tests of r²SCAN, 11 of 136 crystals with a measured structure had an imaginary mode, and in 7 crystals whose lowest mode was at 20i to 73i cm⁻¹, VASP's lay within 9 cm⁻¹ of it."}, "notes": ["The electrons are smeared by 0.15 eV, which weakens any anomaly that comes from the Fermi surface.", "The k-points can move a metal's low modes far: in our tests a denser mesh raised one by half in one metal, and made a large imaginary one real in another.", "The spectrum is that of this magnetic state, and weak moments that the real metal lacks could hide an instability.", "Wavevectors q are in the reciprocal axes of the conventional cell.", "The remaining notes are on the crystal's structure and ground state.", "Without a U, r²SCAN can turn an insulating oxide or halide with moments into a metal.", "r²SCAN can give a metal moments that are too large, or that the real one lacks, and can choose the wrong order."], "caution": "Some of these results are doubtful; see the notes after them.", "values": {"conductivity_W_per_m_K": null}, "structure": {"cell": {"a": 6.435, "b": 7.603, "c": 3.934}, "sites": [["Cu", "2a", 0, 0, 0], ["Ru", "2b", 0, 0.5, 0.0635], ["F", "2b", 0, 0.5, 0.5636], ["F", "4c", 0.199, 0, 0.5611], ["F", "4d", 0, 0.2446, 0.0835]], "relaxed_in": "r²SCAN", "starting_structure": "a calculated one from the Alexandria database"}, "ground_state": {"method": "r²SCAN", "program": "our DFT code", "energy_above_hull_meV_per_atom": 90, "magnetic_order": "ferromagnetic"}, "notes_on_the_results": {"notes": ["No conductivity was calculated, since the Boltzmann equation needs every phonon to be real.", "The imaginary modes weren't calculated again with more k-points, although too few can make one where the bands are steep.", "There are imaginary modes at 4 of the 5 wavevectors that were calculated. The lowest calculated mode is 126i cm⁻¹ at q = (1/2, 0, 1/2). It has 97% of its kinetic energy on F, and moves the atoms mostly along a. F moves furthest. So in r²SCAN the crystal would distort at 0 K, but that functional can invent such a mode in a magnetic metal. In our test it gave a stable ferromagnet (hcp Co) a mode of about 250i cm⁻¹ in two codes, where PBEsol has a real one at 266 cm⁻¹.", "The remaining notes are on the crystal's structure and ground state.", "The ground state leaves out spin–orbit coupling, which is strong on Ru, and can change or remove the moments, and with them the order and any gap."]}, "run_times": {"this_property": ["Our DFT code, r²SCAN single point, 59 runs (spin-polarised): from 22 s (7 atoms, 960 k-points) to 3.9 min (14 atoms, 480 k-points) on 16 vCPUs, summing to 1.7 h.", "phonopy, phonon spectrum and thermal properties from given force constants (7 atoms): 2 s on 4 vCPUs (AMD EPYC).", "phonopy, phonon density of states from given force constants (7 atoms): 2 s on 4 vCPUs (AMD EPYC).", "Together these used 27 vCPU-hours."]}}